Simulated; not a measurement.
{"formula": "LiZnP3O9", "space_group": "P2_12_12_1", "property": "spin–orbit splittings at the band edges", "method": {"name": "r²SCAN with spin–orbit coupling", "program": "dft", "known_error": "In our tests on 11 semiconductors with no atom heavier than tellurium, r²SCAN's split-off energies were typically 5% under the measured ones (in Carrier and Wei, arXiv:cond-mat/0403409), while its gaps are usually too narrow, and its spin splittings have had only one test against measurement (Sakano et al., arXiv:1205.3005)."}, "notes": ["The bands, and so the gap, were made self-consistent with spin–orbit coupling, with no atom moved.", "Coordinates of k are in the reciprocal axes of the conventional cell.", "The remaining notes are on the crystal's structure and ground state.", "The gap in r²SCAN is typically 20 to 30% too narrow, by our tests."], "values": {"r²SCAN_gap_without_the_coupling_eV": 6.02, "r²SCAN_gap_with_the_coupling_eV": 6.01, "valence_top_at": "near k = (0, 0.17, 0.17)", "conduction_bottom_at": "Γ", "valence_spin_splitting_meV": 3, "conduction_spin_splitting_meV": 0, "conduction_spin_splitting_coefficient_α_eV_Å": "under 0.05"}, "structure": {"cell": {"a": 8.345, "b": 8.529, "c": 8.642}, "sites": [["Li", "4a", 0.1521, 0.1346, 0.1162], ["Zn", "4a", 0.1291, 0.8567, 0.342], ["P", "4a", 0.0292, 0.3204, 0.8172], ["P", "4a", 0.1849, 0.4789, 0.3113], ["P", "4a", 0.2025, 0.809, 0.9411], ["O", "4a", 0.0403, 0.7724, 0.8475], ["O", "4a", 0.0885, 0.6143, 0.3677], ["O", "4a", 0.1047, 0.8746, 0.5822], ["O", "4a", 0.1182, 0.383, 0.1811], ["O", "4a", 0.1324, 0.1914, 0.8784], ["O", "4a", 0.14, 0.4641, 0.7642], ["O", "4a", 0.1585, 0.8631, 0.0988], ["O", "4a", 0.1886, 0.0923, 0.3446], ["O", "4a", 0.2246, 0.3645, 0.4537]], "relaxed_in": "r²SCAN", "starting_structure": "a measured one from the Crystallography Open Database"}, "ground_state": {"method": "r²SCAN", "program": "dft", "energy_above_hull_meV_per_atom": 0, "magnetic_order": "none"}, "notes_on_the_results": {"notes": ["Without the coupling, neither edge is a threefold level that lies clear of the other bands, so no split-off energy is given.", "Spins at the valence edge: the band's two branches lie 3.1 meV apart. The edge lies 0.173 Å⁻¹ from Γ, where time reversal makes them meet, and 3.8 meV higher than the band there. That is more than the splitting, so the edge has been moved by something else, and no linear coefficient describes it.", "Spins at the conduction edge: the band's two branches lie within 1 meV of each other. Near Γ they have no splitting that is linear in k, or one with a coefficient under 0.05 eV Å."]}, "run_times": {"this_property": ["r²SCAN+SOC single point with band energies (56 atoms, 3×3×3 k-mesh, with a search for the band edges over many further k-points): 5.6 min on 16 vCPUs (AMD EPYC)."]}}